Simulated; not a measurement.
{"defect": "Hf in place of Si", "place": "2.1 Å into the amorphous SiO₂ from interface 2, orthorhombic Hf₀.₅Zr₀.₅O₂(100) over amorphous SiO₂", "stack": "orthorhombic Hf₀.₅Zr₀.₅O₂(100) on amorphous SiO₂", "series": ["Hf on the Si site of amorphous SiO₂ in a stack of orthorhombic Hf₀.₅Zr₀.₅O₂(100) on amorphous SiO₂, by its depth at interface 2, orthorhombic Hf₀.₅Zr₀.₅O₂(100) over amorphous SiO₂"], "model": "The clean cell has 261 atoms and is 11.3 × 11.3 Å in the plane. It repeats 13 Å of orthorhombic Hf₀.₅Zr₀.₅O₂ and 13 Å of amorphous SiO₂, with no vacuum. The periodic stack has 13 Å of orthorhombic Hf₀.₅Zr₀.₅O₂(100), at its own lattice, and 13 Å of amorphous SiO₂, with two abrupt interfaces and no hydrogen. The crystal's longest axis is normal to the interfaces, so it is polarised along them, and not across them. The glass was melted and quenched between the crystal's faces, with springs to keep the crystal whole, on the learned potential NEP89, and then annealed on the learned potential PET-MAD, while a restraint kept the layers from polarising along the normal. This one was chosen from 8 that r²SCAN relaxed, by their energies, gaps, built-in fields and odd coordinations. It was made with Hf, of which Zr then replaced half, in an ordered pattern. r²SCAN aged it by keeping whichever of 252 local disturbances lowered it, and relaxed its atoms and its period. It is one model of many possible local structures.", "method": "Plane-wave PAW DFT in our DFT code, with waves that fade out about a cutoff of 510 eV and end at 561, the one k-point (¼, ¼, ¼) and 0.01 eV of Gaussian smearing. The meta-GGA r²SCAN and the screened hybrid HSE06 each relaxed all the atoms, at a fixed lattice. The learned potential PET-MAD, which knows no charge, relaxed 48 starts near this site and proposed 15 forms. Rough neutral single points, and then the relaxed states' orbitals, suggested which charges could be stable with the Fermi level between about -0.5 and 6.9 eV on HSE06's scale below. No charge past ±4 was tried, nor past ±2 in a cell that differs from the clean one only by an O atom or an added H. This case is an exception, as its search went on to +5. r²SCAN relaxed the likeliest forms, and some that were built by rule, with the charge +4, +3, +2, +1, 0 or −1. In each charge that it held, it also relaxed any new form among the lowest two that another learned potential found from those forms and 32 or more distortions. That search had two rounds, whose starts and forms are counted together, repeats included. The second had more and other distortions, and handed up to twice as many forms to r²SCAN. In the end each charge's Gaussian was moved across the layers from the defect's centre, by its fitted dipole over that charge and by 4 Å at most. The dipole was fitted again there, and that correction is the one used unless it gave a lower energy. The forms were then ranked again. HSE06 relaxed the lowest of them and further starts, with the charge +5, +4, +3, +2, +1, 0 or −1. Each charge's lowest state was then solved again, in every functional, with a free spin and a search for lower electronic states. A charge counts only if it stays at the defect. Its periodic images are removed by this study's own solution of Komsa and Pasquarello's model, with a Gaussian charge and a fitted dipole between layers of calculated permittivity, lined up at the far atoms. As a check, HSE06 relaxed each state again in a cell of twice the area, without that search. A layer's band edges are calculated apart, in the same functional on a k-mesh, and lined up by the potential at its inner atoms. They are the bulk material's, and lack a thin layer's confinement, though a monolayer's are those of the lone sheet. A crystal's have r²SCAN's shift from spin–orbit coupling, which nothing else has, and a glass's lie in the tails of its bands. No energy has vibrations or temperature.", "known_errors": "Against 10 measured levels of dangling bonds at Si and SiC under SiO₂, HSE06 was 0.58 eV off on average (28% of the gap). That failed our check, as it did no better between like cases than predicting no change. On Si its +1/0 levels were on average 0.31 eV too low (28%), and its 0/−1 levels 0.13 eV too high (12%). On SiC those of a C adatom over a second-layer C, which may not be the measured centre, were 2.01 eV too high (62%). Against 46 measured levels of main-group defects in bulk crystals, placed in the middle of such stacks' channels, HSE06 gave a value for 43, and was 0.13 eV off on average (7% of the gap). That missed our marks, but beat predicting no change between like cases. Against 24 measured levels of transition metals placed likewise, HSE06 was 0.18 eV off on average (13% of the gap). That passed our check. Against 9 measured levels in insulators, which are less surely assigned, HSE06 gave a value for 7, and was 0.54 eV off on average (8% of the insulator's calculated gap), mostly too low. That missed our marks, but beat predicting no change between like cases. Against 36 measured valence offsets at insulators, HSE06 was 0.73 eV off on average (36% of their size), mostly too low. That missed our marks, but beat predicting no change between like cases. HSE06's isotropic hyperfine couplings were a median of 22% from 9 measured ones. That missed our marks, but beat predicting no change between like cases. A 4×4 k-mesh moved r²SCAN's formation energies of seven defects by up to 0.03 eV (about 1%) in a stack on Si that is 12 Å wide, and a Si vacancy's by 0.18 eV (about 5%) in one of 11 Å. The search for forms had one round unless the method says two, and it can miss a lower one, above all in a glass. After one round, a harder search put some charge over 0.1 eV lower in r²SCAN in 18 of 70 random defects, by 0.55 eV on average (19% of those formation energies) and up to 1.3. After two, a third round did so in 8 of 50 others, by 0.47 eV on average (23% of those formation energies) and up to 1.0. A state with fewer than two unpaired electrons had our DFT code's light search for lower electronic states, and its standard one lowered none of 180 such states. In 139 defects, VASP's r²SCAN levels on the same structures differed by 0.02 eV on average (0.8% of the first layer's HSE06 gap).", "notes": ["In HSE06 these atoms have left their sites in the clean stack, by up to 1.9 Å: in charge +4, O150 and Si153; in charge +3 and +2, O203; in charge +1 and 0, O131 and Si153. The energies and levels of such a charge include that rearrangement.", "In HSE06's charge +4 and +2 the stack's own anions have bonded to each other (O203–O230), which takes two holes. A level that makes such a bond may be the stack's own, and the search reaches it beside only some defects.", "A cell of twice the area moves HSE06's energy of charge +4 by -0.32 eV, so the values aren't converged to better than that.", "In a cell of twice the area, charge 0 relaxed to other bonds, which is part of its change there.", "In HSE06's charge +1 the atoms that have moved or rebonded reach nearly or right across the cell, so that form may need its own periodic images. ", "The defect may have further levels in its own layer's wider gap, since a charge whose orbital lies in the bands of orthorhombic Hf₀.₅Zr₀.₅O₂ can't be kept on it here.", "In charge +4 it lies 3.5 Å into the amorphous SiO₂ from interface 2, orthorhombic Hf₀.₅Zr₀.₅O₂(100) over amorphous SiO₂.", "In charge +3 it lies 3.4 Å into the amorphous SiO₂ from interface 2, orthorhombic Hf₀.₅Zr₀.₅O₂(100) over amorphous SiO₂.", "In charge +2 it lies 3.2 Å into the amorphous SiO₂ from interface 2, orthorhombic Hf₀.₅Zr₀.₅O₂(100) over amorphous SiO₂."], "conventions": "Edges, levels and orbitals count from each functional's own valence edge of orthorhombic Hf₀.₅Zr₀.₅O₂, where that layer comes nearest to the defect. A formation energy has the Fermi level there, and exchanges atoms with hcp Hf and Si. A solid element has its r²SCAN structure, a dense k-mesh, and no spin unless it's Cr, Mn, Fe, Co or Ni. A hybrid's energy for a metal is a doubtful zero, as the program often warned there of an unstable state, and its search lowered Co and Ni by 0.1 to 0.3 eV an atom. Atoms keep their numbers in the clean stack. The near atoms' places count from the defect's centre, with z across the layers. Each is at its periodic image nearest that, so a bond may cross the cell's edge. An IAO charge is an atom's charge in our DFT code's intrinsic atomic orbitals. A distortion includes any shift of whole layers against each other, which so small a cell can exaggerate.", "the_site_in_the_clean_stack_in_HSE06": {"atoms": [{"atom": "Si163", "bonds_angstrom": ["O 1.604", "O 1.611", "O 1.626", "O 1.629"], "bond_angles_degrees": [102.8, 106.5, 107.1, 107.6, 114.1, 118.9], "iao_charge": 1.83}]}, "band_edges_eV": {"HSE06": {"orthorhombic Hf₀.₅Zr₀.₅O₂": {"valence": 0.0, "conduction": 5.57}, "amorphous SiO₂": {"valence": -0.5, "conduction": 6.97}}, "HISS": {"orthorhombic Hf₀.₅Zr₀.₅O₂": {"valence": 0.0, "conduction": 6.44}, "amorphous SiO₂": {"valence": -0.54, "conduction": 8.01}}, "TASK": {"orthorhombic Hf₀.₅Zr₀.₅O₂": {"valence": 0.0, "conduction": 5.2}, "amorphous SiO₂": {"valence": -0.49, "conduction": 8.0}}, "r²SCAN": {"orthorhombic Hf₀.₅Zr₀.₅O₂": {"valence": 0.0, "conduction": 4.45}, "amorphous SiO₂": {"valence": -0.41, "conduction": 5.95}}, "G₀W₀ from HSE06, in the bulk crystal, on HSE06's scale, with no like correction to the defect's levels": {"known_error": "G₀W₀'s edges aren't shown to be better than the hybrids'. It has no vertex terms or vibrations, its gap of Si is 1.41 eV, or 26% over the 1.12 measured at room temperature, and a start from r²SCAN made seven crystals' gaps 6 to 15% narrower.", "orthorhombic Hf₀.₅Zr₀.₅O₂": {"valence": -0.77, "conduction": 5.62}}}, "lowest held charges as the Fermi level rises through the gap of orthorhombic Hf₀.₅Zr₀.₅O₂": {"HSE06": ["+4", "+2", "0"], "HISS": ["+4", "+2", "+1", "0"], "TASK": ["+4", "+2", "0"], "r²SCAN": ["+3", "+2", "+1", "0"]}, "charge_transition_levels": [{"charges": "+4/+3", "eV": {"HSE06": 1.51, "HISS": 2.04, "TASK": 1.14}, "against orthorhombic Hf₀.₅Zr₀.₅O₂": {"in the gap": ["HSE06", "HISS", "TASK"]}, "in_HSE06": {"both_charges_can_be_the_lowest": false, "note": "The two charges differ in their bonds, so the distortion and any relaxation energy include that rebonding, which may have a barrier.", "from the edges of orthorhombic Hf₀.₅Zr₀.₅O₂, eV": {"over_valence": 1.51, "under_conduction": 4.06}, "from the edges of amorphous SiO₂, eV": {"over_valence": 2.01, "under_conduction": 5.46}, "at the fixed atoms of charge +4": {"vertical_level_eV": 4.72, "relaxation_energy_eV": 3.21}, "eV in a cell of twice the area": 1.75}}, {"charges": "+4/+2", "eV": {"HSE06": 1.28, "HISS": 1.78, "TASK": 0.84}, "against orthorhombic Hf₀.₅Zr₀.₅O₂": {"in the gap": ["HSE06", "HISS", "TASK"]}, "in_HSE06": {"both_charges_can_be_the_lowest": true, "note": "The two charges differ in their bonds, so the distortion and any relaxation energy include that rebonding, which may have a barrier.", "from the edges of orthorhombic Hf₀.₅Zr₀.₅O₂, eV": {"over_valence": 1.28, "under_conduction": 4.28}, "from the edges of amorphous SiO₂, eV": {"over_valence": 1.79, "under_conduction": 5.69}, "eV in a cell of twice the area": 1.37}}, {"charges": "+3/+2", "eV": {"HSE06": 1.05, "HISS": 1.53, "TASK": 0.53, "r²SCAN": 0.24}, "against orthorhombic Hf₀.₅Zr₀.₅O₂": {"in the gap": ["HSE06", "HISS", "TASK", "r²SCAN"]}, "in_HSE06": {"both_charges_can_be_the_lowest": false, "that without the shift of the whole orthorhombic Hf₀.₅Zr₀.₅O₂ against the rest": 5.4, "note": "The two charges differ in their bonds, so the distortion and any relaxation energy include that rebonding, which may have a barrier.", "from the edges of orthorhombic Hf₀.₅Zr₀.₅O₂, eV": {"over_valence": 1.05, "under_conduction": 4.51}, "from the edges of amorphous SiO₂, eV": {"over_valence": 1.56, "under_conduction": 5.91}, "at the fixed atoms of charge +3": {"vertical_level_eV": 2.9, "relaxation_energy_eV": 1.85}, "eV in a cell of twice the area": 0.99}}, {"charges": "+2/+1", "eV": {"HSE06": 1.68, "HISS": 2.07, "TASK": 1.26, "r²SCAN": 0.81}, "against orthorhombic Hf₀.₅Zr₀.₅O₂": {"in the gap": ["HSE06", "HISS", "TASK", "r²SCAN"]}, "in_HSE06": {"both_charges_can_be_the_lowest": false, "mass_weighted_distortion_angstrom_root_u": 33.7, "note": "The two charges differ in their bonds, so the distortion and any relaxation energy include that rebonding, which may have a barrier.", "from the edges of orthorhombic Hf₀.₅Zr₀.₅O₂, eV": {"over_valence": 1.68, "under_conduction": 3.88}, "from the edges of amorphous SiO₂, eV": {"over_valence": 2.19, "under_conduction": 5.29}}}, {"charges": "+2/0", "eV": {"HSE06": 1.65, "HISS": 2.15, "TASK": 1.03, "r²SCAN": 0.85}, "against orthorhombic Hf₀.₅Zr₀.₅O₂": {"in the gap": ["HSE06", "HISS", "TASK", "r²SCAN"]}, "in_HSE06": {"both_charges_can_be_the_lowest": true, "mass_weighted_distortion_angstrom_root_u": 33.8, "note": "The two charges differ in their bonds, so the distortion and any relaxation energy include that rebonding, which may have a barrier.", "from the edges of orthorhombic Hf₀.₅Zr₀.₅O₂, eV": {"over_valence": 1.65, "under_conduction": 3.92}, "from the edges of amorphous SiO₂, eV": {"over_valence": 2.15, "under_conduction": 5.32}, "eV in a cell of twice the area": 1.72}}, {"charges": "+1/0", "eV": {"HSE06": 1.61, "HISS": 2.23, "TASK": 0.79, "r²SCAN": 0.88}, "against orthorhombic Hf₀.₅Zr₀.₅O₂": {"in the gap": ["HSE06", "HISS", "TASK", "r²SCAN"]}, "in_HSE06": {"both_charges_can_be_the_lowest": false, "mass_weighted_distortion_angstrom_root_u": 4.5, "note": "The two charges differ in their bonds, so the distortion and any relaxation energy include that rebonding, which may have a barrier.", "from the edges of orthorhombic Hf₀.₅Zr₀.₅O₂, eV": {"over_valence": 1.61, "under_conduction": 3.95}, "from the edges of amorphous SiO₂, eV": {"over_valence": 2.12, "under_conduction": 5.36}, "at the fixed atoms of charge +1": {"vertical_level_eV": 3.39, "relaxation_energy_eV": 1.78}, "at the fixed atoms of charge 0": {"vertical_level_eV": 0.18, "relaxation_energy_eV": 1.43}}}], "U = E(q+1) + E(q−1) − 2E(q), in eV, by q": {"+3": {"HSE06": -0.46, "HISS": -0.51, "TASK": -0.61}, "+2": {"HSE06": 0.63, "HISS": 0.54, "TASK": 0.73, "r²SCAN": 0.57}, "+1": {"HSE06": -0.07, "HISS": 0.15, "TASK": -0.47, "r²SCAN": 0.07}}, "charge_states": [{"charge": "+4", "formation_energy_eV": {"HSE06": -6.66, "HISS": -8.71}, "in_HSE06": {"net_spin_moment_mu_B": 2, "atoms": [{"atom": "Hf262", "bonds_angstrom": {"O257": 1.912, "O131": 1.915, "O146": 1.92, "O212": 1.972}, "bond_angles_degrees": [96.5, 98.6, 100.8, 107.2, 121.4, 127.7], "iao_charge": 1.69}, {"atom": "O230", "bonds_angstrom": {"O203": 1.189}, "iao_charge": 0.07, "iao_charge_in_the_clean_stack": -0.9}, {"atom": "O203", "bonds_angstrom": {"O230": 1.189}, "iao_charge": -0.01, "iao_charge_in_the_clean_stack": -0.8}, {"atom": "Zr1", "bonds_angstrom": {"O125": 1.981, "O111": 2.033, "O251": 2.041, "O227": 2.162, "O108": 2.194, "O223": 2.273}, "iao_charge": 1.68, "iao_charge_in_the_clean_stack": 1.67}, {"atom": "O150", "bonds_angstrom": {"Si171": 1.654, "Hf10": 2.115, "Zr5": 2.276}, "bond_angles_degrees": [95.0, 111.4, 141.4], "iao_charge": -0.86, "iao_charge_in_the_clean_stack": -0.82}, {"atom": "Zr5", "bonds_angstrom": {"O123": 1.975, "O116": 2.031, "O249": 2.045, "O144": 2.164, "O104": 2.211, "O150": 2.276, "O95": 2.687}, "iao_charge": 1.66, "iao_charge_in_the_clean_stack": 1.63}, {"atom": "Hf9", "bonds_angstrom": {"O123": 2.059, "O248": 2.077, "O91": 2.109, "O112": 2.128, "O102": 2.17, "O188": 2.224, "O139": 2.322}, "iao_charge": 1.6, "iao_charge_in_the_clean_stack": 1.64}, {"atom": "Hf10", "bonds_angstrom": {"O125": 2.088, "O150": 2.115, "O114": 2.129, "O143": 2.182, "O95": 2.189, "O216": 2.194, "O109": 2.214}, "iao_charge": 1.62, "iao_charge_in_the_clean_stack": 1.65}], "new_bonds_angstrom": {"Zr5–O95": 2.69, "Zr5–O150": 2.28, "O131–Hf262": 1.91, "O146–Hf262": 1.92, "Si153–O198": 1.78, "O203–O230": 1.19, "O212–Hf262": 1.97, "O257–Hf262": 1.91}, "broken_bonds_angstrom": {"Zr1–O150": 3.68, "Zr5–O203": 3.66, "Hf9–O230": 3.7, "Hf10–O203": 4.49, "Si153–O230": 3.41, "Si171–O203": 4.2}, "largest_move_of_a_host_atom_angstrom": {"within 5 Å": 3.23, "beyond": 0.55}, "hirshfeld_spins": {"O230": 1.0, "O203": 0.92}, "hyperfine_couplings_MHz": [{"atom": "O230", "isotope": "O-17", "isotropic": -41.1, "principal_values": [-93.1, -88.8, 58.6]}, {"atom": "O203", "isotope": "O-17", "isotropic": -38.7, "principal_values": [-86.2, -81.2, 51.3]}, {"atom": "O257", "isotope": "O-17", "isotropic": -0.9, "principal_values": [-2.4, -0.1, -0.1]}, {"atom": "Si170", "isotope": "Si-29", "isotropic": 0.1, "principal_values": [-0.9, 0.6, 0.7]}], "localised_orbitals": [{"eV": 3.16, "spin": "down", "filling": 0.0, "share_on_the_near_atoms": 0.94, "largest_shares": {"O230": 0.49, "O203": 0.43}}, {"eV": 3.18, "spin": "down", "filling": 0.0, "share_on_the_near_atoms": 0.94, "largest_shares": {"O230": 0.47, "O203": 0.45}}], "included_correction_for_periodic_images_eV": 1.07, "near_atoms_angstrom": {"O257": [1.55, 0.25, -0.19], "O212": [-1.28, 1.04, -0.02], "Hf262": [0.2, 0.98, -1.32], "Si171": [-1.25, 1.04, 1.56], "O150": [0.21, 0.88, 2.31], "O146": [0.11, -0.12, -2.89], "Si153": [3.02, -0.03, 0.34], "O143": [1.63, -2.09, 1.83], "O251": [-2.32, 0.05, 2.27], "O131": [1.24, 2.45, -1.98], "O216": [2.94, 0.12, 1.95], "Hf10": [1.39, -0.54, 3.35], "Si151": [2.35, -2.81, 0.54], "O144": [-1.68, 2.44, 2.25], "O203": [2.41, 2.9, 0.66], "O220": [2.67, -0.52, -2.74], "Si156": [1.46, -0.17, -3.79], "O125": [-0.31, -1.66, 3.83], "Zr1": [-2.24, -1.63, 3.42], "Zr5": [0.06, 2.83, 3.47], "O230": [3.21, 3.35, -0.09], "O215": [1.82, 1.31, -4.32], "O227": [-3.84, -2.18, 2.06], "O223": [-1.97, -3.7, 2.51], "O249": [0.01, 4.45, 2.21], "O95": [0.69, 0.72, 5.0], "O123": [2.0, 2.76, 3.81], "O116": [-1.4, 2.26, 4.76], "O108": [-2.53, -0.01, 4.86], "O114": [3.06, -0.02, 4.56], "O109": [2.01, -2.24, 4.62], "O139": [4.65, 2.15, 2.36], "O248": [2.51, 5.23, 2.44], "O111": [-3.7, -2.29, 4.67], "Hf9": [3.69, 3.92, 3.54], "O104": [-0.25, 4.55, 4.82], "O102": [4.2, 2.31, 4.91], "O188": [5.21, 4.53, 2.04], "O91": [3.05, 5.12, 5.14], "O112": [5.4, 4.5, 4.66]}}, "change of HSE06's formation energy in a cell of twice the area, eV": -0.32}, {"charge": "+3", "formation_energy_eV": {"HSE06": -5.15, "HISS": -6.67, "r²SCAN": -2.91}, "in_HSE06": {"net_spin_moment_mu_B": 1, "atoms": [{"atom": "Hf262", "bonds_angstrom": {"O146": 1.914, "O131": 1.927, "O257": 1.942, "O212": 1.974}, "bond_angles_degrees": [95.1, 100.1, 103.9, 112.4, 115.9, 127.6], "iao_charge": 1.68}, {"atom": "O203", "bonds_angstrom": {"O230": 1.3, "Zr5": 2.476}, "bond_angles_degrees": [125.7], "iao_charge": -0.22, "iao_charge_in_the_clean_stack": -0.8}, {"atom": "O230", "bonds_angstrom": {"O203": 1.3, "Si153": 1.781}, "bond_angles_degrees": [107.4], "iao_charge": -0.22, "iao_charge_in_the_clean_stack": -0.9}, {"atom": "Hf9", "bonds_angstrom": {"O248": 2.064, "O123": 2.09, "O91": 2.103, "O112": 2.139, "O102": 2.165, "O188": 2.22, "O139": 2.34}, "iao_charge": 1.61, "iao_charge_in_the_clean_stack": 1.64}, {"atom": "Hf10", "bonds_angstrom": {"O150": 2.109, "O109": 2.122, "O143": 2.142, "O125": 2.148, "O216": 2.157, "O95": 2.159, "O114": 2.286}, "iao_charge": 1.61, "iao_charge_in_the_clean_stack": 1.65}, {"atom": "Si171", "bonds_angstrom": {"O212": 1.578, "O144": 1.627, "O150": 1.628, "O251": 1.639}, "bond_angles_degrees": [97.4, 99.1, 108.0, 114.2, 117.4, 118.1], "iao_charge": 1.72, "iao_charge_in_the_clean_stack": 1.72}], "new_bonds_angstrom": {"O131–Hf262": 1.93, "O146–Hf262": 1.91, "O203–O230": 1.3, "O212–Hf262": 1.97, "O257–Hf262": 1.94}, "broken_bonds_angstrom": {"Hf9–O230": 3.29, "Hf10–O203": 3.84, "Si171–O203": 2.99}, "largest_move_of_a_host_atom_angstrom": {"within 5 Å": 1.91, "beyond": 0.4}, "hirshfeld_spins": {"O203": 0.51, "O230": 0.41}, "hyperfine_couplings_MHz": [{"atom": "O203", "isotope": "O-17", "isotropic": -50.2, "principal_values": [-238.7, 42.4, 45.7]}, {"atom": "O230", "isotope": "O-17", "isotropic": -48.4, "principal_values": [-205.8, 28.4, 32.4]}, {"atom": "Zr5", "isotope": "Zr-91", "isotropic": -6.8, "principal_values": [-11.2, -4.8, -4.5]}, {"atom": "Si153", "isotope": "Si-29", "isotropic": 9.2, "principal_values": [6.9, 9.9, 10.6]}], "localised_orbitals": [{"eV": 1.83, "spin": "down", "filling": 0.0, "share_on_the_near_atoms": 0.91, "largest_shares": {"O203": 0.49, "O230": 0.39}}], "included_correction_for_periodic_images_eV": 0.52, "near_atoms_angstrom": {"Hf262": [0.24, 0.83, -1.24], "O257": [1.59, 0.06, -0.07], "O212": [-1.37, 0.93, -0.1], "Si171": [-1.43, 0.81, 1.47], "O150": [-0.35, -0.16, 2.21], "O146": [0.04, -0.15, -2.87], "O203": [1.05, 2.47, 1.23], "Si153": [2.8, 0.79, 0.65], "O131": [1.34, 2.29, -1.84], "O143": [1.9, -2.1, 1.86], "O144": [-1.41, 2.25, 2.25], "O230": [2.31, 2.48, 0.93], "O251": [-2.8, 0.23, 2.14], "O216": [2.8, 0.36, 2.2], "Hf10": [1.33, -0.7, 3.37], "O220": [2.58, -0.59, -2.7], "Si151": [2.55, -2.83, 0.47], "Si156": [1.41, -0.2, -3.76], "O125": [-0.33, -1.94, 3.96], "Zr5": [0.08, 3.08, 3.43], "O215": [1.76, 1.3, -4.28], "O95": [0.67, 0.67, 4.91], "O123": [1.98, 2.79, 3.86], "O109": [2.04, -2.24, 4.64], "O114": [3.1, -0.04, 4.66], "O139": [4.72, 2.18, 2.37], "O248": [2.42, 5.14, 2.45], "Hf9": [3.7, 3.93, 3.53], "O102": [4.19, 2.33, 4.89], "O188": [5.24, 4.55, 2.05], "O91": [3.08, 5.15, 5.13], "O112": [5.42, 4.53, 4.65]}}, "change of HSE06's formation energy in a cell of twice the area, eV": -0.08, "higher_forms_without_the_electronic_search": {"HSE06": [{"eV_higher": 0.04, "net_spin_moment_mu_B": 1, "new_bonds_angstrom": {"Zr5–O95": 2.66, "Hf10–O208": 2.38, "O131–Si153": 1.58, "O143–Hf262": 1.96, "O146–Hf262": 1.92, "O203–O230": 1.3, "O212–Hf262": 1.96, "O257–Hf262": 1.91}, "broken_bonds_angstrom": {"Zr3–O93": 3.02, "Zr4–O143": 4.34, "Hf9–O230": 3.22, "Hf10–O143": 4.12, "Hf10–O203": 3.64, "Si153–O216": 2.97, "Si171–O203": 2.98}}], "r²SCAN": [{"eV_higher": 0.06, "net_spin_moment_mu_B": 1, "new_bonds_angstrom": {"Zr5–O95": 2.68, "Hf10–O208": 2.36, "O131–Si153": 1.58, "O143–Hf262": 1.96, "O146–Hf262": 1.92, "O203–O230": 1.32, "O212–Hf262": 1.96, "O257–Hf262": 1.91}, "broken_bonds_angstrom": {"Zr3–O93": 3.03, "Zr4–O143": 4.33, "Hf9–O230": 3.19, "Hf10–O143": 4.13, "Hf10–O203": 3.66, "Si153–O216": 2.94, "Si171–O203": 2.98}}]}}, {"charge": "+2", "formation_energy_eV": {"HSE06": -4.1, "HISS": -5.14, "r²SCAN": -2.67}, "in_HSE06": {"net_spin_moment_mu_B": 0, "atoms": [{"atom": "Hf262", "bonds_angstrom": {"O146": 1.922, "O257": 1.927, "O131": 1.941, "O212": 1.986, "O203": 2.774}, "iao_charge": 1.67}, {"atom": "Hf9", "bonds_angstrom": {"O248": 2.068, "O123": 2.069, "O91": 2.124, "O112": 2.155, "O102": 2.18, "O188": 2.221, "O139": 2.322}, "iao_charge": 1.62, "iao_charge_in_the_clean_stack": 1.64}, {"atom": "O230", "bonds_angstrom": {"O203": 1.45, "Si153": 1.674}, "bond_angles_degrees": [100.9], "iao_charge": -0.49, "iao_charge_in_the_clean_stack": -0.9}, {"atom": "Hf10", "bonds_angstrom": {"O216": 2.119, "O109": 2.126, "O143": 2.127, "O150": 2.145, "O95": 2.148, "O125": 2.167, "O114": 2.343}, "iao_charge": 1.63, "iao_charge_in_the_clean_stack": 1.65}, {"atom": "O203", "bonds_angstrom": {"O230": 1.45, "Zr5": 2.166, "Hf262": 2.774}, "bond_angles_degrees": [93.0, 119.8, 147.2], "iao_charge": -0.49, "iao_charge_in_the_clean_stack": -0.8}, {"atom": "Si171", "bonds_angstrom": {"O212": 1.571, "O144": 1.626, "O251": 1.64, "O150": 1.641}, "bond_angles_degrees": [96.7, 97.3, 109.2, 113.4, 118.3, 118.9], "iao_charge": 1.72, "iao_charge_in_the_clean_stack": 1.72}], "new_bonds_angstrom": {"O131–Hf262": 1.94, "O146–Hf262": 1.92, "O203–O230": 1.45, "O203–Hf262": 2.77, "O212–Hf262": 1.99, "O257–Hf262": 1.93}, "broken_bonds_angstrom": {"Hf9–O230": 3.17, "Hf10–O203": 3.63, "Si171–O203": 2.82}, "largest_move_of_a_host_atom_angstrom": {"within 5 Å": 1.63, "beyond": 0.36}, "localised_orbitals": [{"eV": -0.03, "spin": "both", "filling": 1.0, "share_on_the_near_atoms": 0.89, "largest_shares": {"O203": 0.42, "O230": 0.41}}], "included_correction_for_periodic_images_eV": 0.19, "near_atoms_angstrom": {"Hf262": [0.3, 1.05, -1.04], "O257": [1.64, 0.11, -0.02], "O212": [-1.44, 0.88, -0.09], "Si171": [-1.5, 0.76, 1.47], "O150": [-0.46, -0.25, 2.23], "O146": [0.09, 0.01, -2.64], "O203": [0.86, 2.3, 1.38], "Si153": [2.76, 0.95, 0.76], "O131": [1.41, 2.44, -1.8], "O143": [1.89, -2.1, 1.85], "O144": [-1.51, 2.2, 2.23], "O230": [2.25, 2.52, 1.02], "O251": [-2.88, 0.18, 2.15], "O216": [2.8, 0.34, 2.27], "Hf10": [1.31, -0.71, 3.35], "O220": [2.62, -0.55, -2.69], "Si151": [2.55, -2.81, 0.45], "Si156": [1.37, -0.12, -3.62], "O125": [-0.33, -1.99, 3.96], "Zr5": [0.11, 3.0, 3.28], "O215": [1.74, 1.34, -4.21], "O95": [0.68, 0.62, 4.91], "O123": [1.98, 2.78, 3.92], "O109": [2.04, -2.25, 4.63], "O114": [3.12, -0.06, 4.7], "O139": [4.74, 2.16, 2.39], "O248": [2.42, 5.15, 2.45], "Hf9": [3.68, 3.89, 3.5], "O102": [4.2, 2.3, 4.9], "O188": [5.23, 4.54, 2.05], "O91": [3.09, 5.12, 5.13], "O112": [5.41, 4.49, 4.64]}}, "change of HSE06's formation energy in a cell of twice the area, eV": -0.14, "higher_forms_without_the_electronic_search": {"HSE06": [{"eV_higher": 0.09, "net_spin_moment_mu_B": 0, "new_bonds_angstrom": {"O131–Hf262": 1.92, "O146–Hf262": 1.92, "Si170–O203": 1.93, "O203–O230": 1.43, "O212–Hf262": 1.97, "O257–Hf262": 1.92}, "broken_bonds_angstrom": {"Hf10–O203": 4.41, "Si171–O203": 3.68}}], "r²SCAN": [{"eV_higher": 0.17, "net_spin_moment_mu_B": 0, "new_bonds_angstrom": {"O131–Hf262": 1.93, "O146–Hf262": 1.92, "Si170–O203": 1.95, "O203–O230": 1.47, "O212–Hf262": 1.98, "O257–Hf262": 1.92}, "broken_bonds_angstrom": {"Hf10–O203": 4.41, "Si171–O203": 3.64}}, {"eV_higher": 0.3, "net_spin_moment_mu_B": 0, "new_bonds_angstrom": {"Zr5–O150": 2.26, "Hf9–O203": 2.53, "O131–Hf262": 1.92, "O146–Hf262": 1.93, "Si170–O203": 1.99, "O203–O230": 1.45, "O212–Hf262": 1.97, "O257–Hf262": 1.93}, "broken_bonds_angstrom": {"Zr1–O150": 3.62, "Hf9–O230": 3.66, "Hf10–O203": 4.28, "Si171–O203": 3.93}}, {"eV_higher": 1.67, "net_spin_moment_mu_B": 0, "new_bonds_angstrom": {"Zr4–O91": 2.27, "O131–Si153": 1.62, "O143–Hf262": 2.16, "O146–Hf262": 1.94, "O150–Hf262": 2.07, "O212–Hf262": 2.0, "O257–Hf262": 1.94}, "broken_bonds_angstrom": {"Zr4–O143": 3.61, "Hf9–O91": 3.02, "Hf10–O150": 3.42, "O150–Si171": 2.56, "Si153–O216": 2.82}}]}}, {"charge": "+1", "formation_energy_eV": {"HSE06": -2.42, "HISS": -3.07, "r²SCAN": -1.85}, "in_HSE06": {"net_spin_moment_mu_B": 1, "atoms": [{"atom": "Hf262", "bonds_angstrom": {"O257": 1.89, "O146": 1.937, "O212": 2.019, "O143": 2.037, "O150": 2.393, "O203": 2.767}, "iao_charge": 1.65}, {"atom": "O216", "bonds_angstrom": {"Hf10": 2.102, "Zr3": 2.141}, "bond_angles_degrees": [103.6], "iao_charge": -0.45, "iao_charge_in_the_clean_stack": -0.86}, {"atom": "Zr1", "bonds_angstrom": {"O125": 1.994, "O150": 2.042, "O108": 2.145, "O111": 2.164, "O227": 2.205, "O223": 2.248, "O96": 2.787}, "iao_charge": 1.69, "iao_charge_in_the_clean_stack": 1.67}, {"atom": "O251", "bonds_angstrom": {"Si171": 1.591, "Hf7": 2.106}, "bond_angles_degrees": [96.0], "iao_charge": -0.89, "iao_charge_in_the_clean_stack": -0.79}, {"atom": "Zr4", "bonds_angstrom": {"O122": 2.006, "O113": 2.044, "O208": 2.101, "O248": 2.11, "O91": 2.162, "O200": 2.314, "O109": 2.333}, "iao_charge": 1.65, "iao_charge_in_the_clean_stack": 1.66}, {"atom": "O143", "bonds_angstrom": {"Si151": 1.621, "Hf262": 2.037, "Hf10": 2.267}, "bond_angles_degrees": [101.2, 116.8, 134.3], "iao_charge": -0.85, "iao_charge_in_the_clean_stack": -0.81}, {"atom": "Zr5", "bonds_angstrom": {"O203": 1.958, "O249": 2.031, "O123": 2.064, "O144": 2.111, "O116": 2.146, "O95": 2.242}, "iao_charge": 1.65, "iao_charge_in_the_clean_stack": 1.63}, {"atom": "O104", "bonds_angstrom": {"Zr11": 2.032, "Hf20": 2.09, "Hf6": 2.098}, "bond_angles_degrees": [105.5, 109.4, 114.4], "iao_charge": -0.76, "iao_charge_in_the_clean_stack": -0.78}], "new_bonds_angstrom": {"Zr1–O96": 2.79, "Zr4–O91": 2.16, "Zr5–O95": 2.24, "Hf10–O208": 2.29, "O131–Si153": 1.63, "O143–Hf262": 2.04, "O146–Hf262": 1.94, "O150–Hf262": 2.39, "O203–Hf262": 2.77, "O212–Hf262": 2.02, "O257–Hf262": 1.89}, "broken_bonds_angstrom": {"Zr1–O251": 3.3, "Zr4–O143": 4.1, "Zr5–O104": 2.96, "Hf6–O249": 3.03, "Hf9–O91": 3.1, "Hf10–O95": 3.13, "Hf10–O150": 3.57, "Si153–O216": 2.97, "Si171–O203": 3.34}, "largest_move_of_a_host_atom_angstrom": {"within 5 Å": 1.58, "beyond": 0.74}, "hirshfeld_spins": {"O216": 0.78, "O136": 0.12}, "hyperfine_couplings_MHz": [{"atom": "O216", "isotope": "O-17", "isotropic": -44.0, "principal_values": [-298.6, 82.7, 83.9]}, {"atom": "O136", "isotope": "O-17", "isotropic": -55.6, "principal_values": [-98.9, -34.0, -33.8]}, {"atom": "O203", "isotope": "O-17", "isotropic": -14.2, "principal_values": [-37.3, -2.8, -2.7]}, {"atom": "Hf8", "isotope": "Hf-177", "isotropic": 25.8, "principal_values": [23.2, 23.6, 30.4]}], "localised_orbitals": [{"eV": 3.01, "spin": "down", "filling": 0.0, "share_on_the_near_atoms": 0.77, "largest_shares": {"O216": 0.67, "O136": 0.12}}], "included_correction_for_periodic_images_eV": 0.03, "near_atoms_angstrom": {"Hf262": [0.02, -0.07, -0.09], "O257": [1.49, 1.12, -0.12], "O212": [-1.71, 0.96, -0.24], "O146": [0.17, -0.67, -1.93], "O143": [1.04, -1.53, 0.89], "O150": [-1.56, -0.75, 1.58], "O203": [0.79, 0.58, 2.48], "Si171": [-2.29, 0.7, 1.21], "O144": [-1.58, 1.76, 2.26], "Si156": [1.22, -0.25, -3.07], "Si151": [2.15, -2.63, 0.46], "Si153": [2.8, 2.02, -0.11], "Hf10": [1.7, -1.07, 3.01], "O216": [3.22, -0.08, 1.95], "O220": [2.71, -0.59, -2.57], "O215": [1.33, 1.33, -3.33], "Zr5": [0.18, 2.23, 3.34], "O125": [-0.15, -1.86, 3.81], "O251": [-3.75, 0.74, 1.85], "Zr1": [-2.07, -1.69, 3.32], "O208": [2.61, -2.92, 2.02], "O249": [0.22, 3.89, 2.16], "O227": [-3.81, -2.22, 2.07], "O223": [-1.95, -3.76, 2.44], "Hf7": [-3.2, 1.81, 3.58], "O108": [-2.38, -0.03, 4.64], "O95": [0.65, 0.98, 5.13], "O123": [2.02, 2.89, 3.98], "O200": [0.55, -4.93, 2.25], "O116": [-1.49, 2.35, 4.69], "O109": [2.11, -2.4, 4.73], "Zr3": [4.73, 0.26, 3.44], "Zr4": [2.41, -4.38, 3.52], "O248": [2.67, 5.2, 2.39], "Hf6": [-0.93, -5.07, 3.68], "O111": [-3.67, -2.25, 4.66], "O96": [-1.57, -3.73, 5.15], "O113": [0.76, -4.48, 4.72], "O104": [-0.32, 4.68, 4.93], "O122": [4.33, -3.99, 3.94], "Zr11": [-2.03, 4.09, 5.85], "O91": [2.9, 5.59, 5.13], "Hf20": [1.19, 5.32, 6.22]}}, "higher_forms_without_the_electronic_search": {"r²SCAN": [{"eV_higher": 0.31, "net_spin_moment_mu_B": 1, "new_bonds_angstrom": {"Zr4–O91": 2.28, "Zr5–O95": 2.78, "O131–Si153": 1.62, "O143–Hf262": 2.12, "O146–Hf262": 1.94, "O150–Hf262": 2.16, "O212–Hf262": 2.0, "O257–Hf262": 1.91}, "broken_bonds_angstrom": {"Zr4–O143": 3.56, "Hf9–O91": 3.13, "Hf10–O150": 3.55, "O150–Si171": 2.63, "Si153–O216": 2.87}}, {"eV_higher": 0.68, "net_spin_moment_mu_B": 1, "new_bonds_angstrom": {"O131–Hf262": 1.93, "O146–Hf262": 1.95, "O212–Hf262": 1.94, "O257–Hf262": 1.9}, "broken_bonds_angstrom": {"Hf10–O150": 3.27}}, {"eV_higher": 0.83, "net_spin_moment_mu_B": 1, "new_bonds_angstrom": {"O131–Hf262": 1.93, "O146–Hf262": 1.93, "O212–Hf262": 1.98, "O257–Hf262": 1.9}, "broken_bonds_angstrom": {"Si171–O203": 2.75}}, {"eV_higher": 0.87, "net_spin_moment_mu_B": 1, "new_bonds_angstrom": {"O131–Hf262": 1.95, "O146–Hf262": 1.94, "O212–Hf262": 1.94, "O257–Hf262": 1.93}, "broken_bonds_angstrom": {"Hf9–O230": 3.3}}]}}, {"charge": "0", "formation_energy_eV": {"HSE06": -0.81, "HISS": -0.84, "r²SCAN": -0.97}, "in_HSE06": {"net_spin_moment_mu_B": 0, "atoms": [{"atom": "Hf262", "bonds_angstrom": {"O257": 1.893, "O146": 1.959, "O212": 2.033, "O143": 2.039, "O150": 2.341, "O203": 2.538}, "iao_charge": 1.65}, {"atom": "Zr1", "bonds_angstrom": {"O125": 1.971, "O150": 2.038, "O108": 2.139, "O111": 2.167, "O227": 2.183, "O223": 2.28}, "iao_charge": 1.68, "iao_charge_in_the_clean_stack": 1.67}, {"atom": "O251", "bonds_angstrom": {"Si171": 1.592, "Hf7": 2.116}, "bond_angles_degrees": [95.5], "iao_charge": -0.89, "iao_charge_in_the_clean_stack": -0.79}, {"atom": "Zr4", "bonds_angstrom": {"O122": 2.004, "O113": 2.046, "O208": 2.086, "O248": 2.12, "O91": 2.216, "O109": 2.286, "O200": 2.317}, "iao_charge": 1.65, "iao_charge_in_the_clean_stack": 1.66}, {"atom": "O143", "bonds_angstrom": {"Si151": 1.617, "Hf262": 2.039, "Hf10": 2.26}, "bond_angles_degrees": [102.2, 111.8, 138.2], "iao_charge": -0.85, "iao_charge_in_the_clean_stack": -0.81}, {"atom": "Zr5", "bonds_angstrom": {"O203": 1.943, "O249": 2.042, "O123": 2.069, "O144": 2.123, "O116": 2.134, "O95": 2.272}, "iao_charge": 1.65, "iao_charge_in_the_clean_stack": 1.63}, {"atom": "O104", "bonds_angstrom": {"Zr11": 2.032, "Hf20": 2.086, "Hf6": 2.103}, "bond_angles_degrees": [104.8, 108.8, 114.6], "iao_charge": -0.76, "iao_charge_in_the_clean_stack": -0.78}, {"atom": "Hf6", "bonds_angstrom": {"O124": 2.023, "O223": 2.064, "O200": 2.067, "O113": 2.07, "O96": 2.08, "O104": 2.103}, "iao_charge": 1.56, "iao_charge_in_the_clean_stack": 1.57}], "new_bonds_angstrom": {"Zr4–O91": 2.22, "Zr5–O95": 2.27, "Hf10–O208": 2.36, "O131–Si153": 1.63, "O143–Hf262": 2.04, "O146–Hf262": 1.96, "O150–Hf262": 2.34, "O203–Hf262": 2.54, "O212–Hf262": 2.03, "O257–Hf262": 1.89}, "broken_bonds_angstrom": {"Zr1–O251": 3.32, "Zr4–O143": 4.09, "Zr5–O104": 2.93, "Hf6–O249": 2.98, "Hf9–O91": 3.06, "Hf10–O95": 3.03, "Hf10–O150": 3.65, "Si153–O216": 2.95, "Si171–O203": 3.16}, "largest_move_of_a_host_atom_angstrom": {"within 5 Å": 1.61, "beyond": 0.68}, "localised_orbitals": [{"eV": 0.49, "spin": "both", "filling": 1.0, "share_on_the_near_atoms": 0.7, "largest_shares": {"O216": 0.42, "O203": 0.21, "O136": 0.15}}], "included_correction_for_periodic_images_eV": -0.01, "near_atoms_angstrom": {"Hf262": [0.0, 0.0, 0.0], "O257": [1.46, 1.2, -0.11], "O146": [0.15, -0.62, -1.85], "O212": [-1.75, 1.01, -0.25], "O143": [1.07, -1.49, 0.88], "O150": [-1.61, -0.72, 1.54], "O203": [0.55, 0.56, 2.41], "Si171": [-2.36, 0.74, 1.19], "Si156": [1.19, -0.23, -3.02], "O144": [-1.67, 1.82, 2.24], "Si151": [2.17, -2.6, 0.46], "Si153": [2.8, 2.06, -0.08], "Hf10": [1.74, -0.93, 2.97], "O220": [2.69, -0.58, -2.56], "O216": [3.12, 0.1, 2.09], "O215": [1.32, 1.34, -3.32], "Zr5": [0.12, 2.24, 3.31], "Zr1": [-2.06, -1.67, 3.29], "O125": [-0.18, -1.89, 3.83], "O251": [-3.81, 0.75, 1.84], "O208": [2.64, -2.89, 2.01], "O249": [0.21, 3.92, 2.16], "O227": [-3.77, -2.25, 2.06], "O223": [-1.92, -3.78, 2.44], "Hf7": [-3.25, 1.8, 3.58], "O108": [-2.4, -0.03, 4.62], "O95": [0.64, 0.93, 5.09], "O123": [2.0, 2.83, 3.94], "O200": [0.57, -4.9, 2.24], "O116": [-1.5, 2.33, 4.69], "O109": [2.12, -2.4, 4.72], "Zr4": [2.42, -4.32, 3.51], "O111": [-3.62, -2.28, 4.66], "O248": [2.67, 5.22, 2.41], "Hf6": [-0.91, -5.09, 3.68], "O113": [0.78, -4.5, 4.72], "O96": [-1.54, -3.81, 5.19], "O104": [-0.3, 4.65, 4.92], "O124": [-2.54, 5.17, 3.95], "O122": [4.36, -4.03, 3.93], "Zr11": [-2.02, 4.08, 5.84], "O91": [2.91, 5.57, 5.13], "Hf20": [1.2, 5.3, 6.21]}}, "change of HSE06's formation energy in a cell of twice the area, eV": 0.0, "higher_forms_without_the_electronic_search": {"r²SCAN": [{"eV_higher": 0.04, "net_spin_moment_mu_B": 0, "new_bonds_angstrom": {"Zr4–O91": 2.23, "Zr5–O95": 2.7, "Hf9–O216": 2.31, "O131–Si153": 1.61, "O143–Hf262": 2.26, "O146–Hf262": 1.96, "O150–Hf262": 2.03, "O212–Hf262": 2.01, "O257–Hf262": 1.95}, "broken_bonds_angstrom": {"Zr4–O143": 3.56, "Hf9–O91": 3.52, "Hf9–O112": 3.16, "Hf10–O150": 3.52, "O150–Si171": 2.71, "Si153–O216": 3.03}}, {"eV_higher": 0.46, "net_spin_moment_mu_B": 0, "new_bonds_angstrom": {"O131–Hf262": 1.94, "O146–Hf262": 1.95, "O212–Hf262": 1.93, "O257–Hf262": 1.9}}, {"eV_higher": 0.58, "net_spin_moment_mu_B": 0, "new_bonds_angstrom": {"O131–Hf262": 1.94, "O146–Hf262": 1.96, "O212–Hf262": 1.93, "O257–Hf262": 1.9}, "broken_bonds_angstrom": {"Hf10–O150": 3.05}}, {"eV_higher": 0.76, "net_spin_moment_mu_B": 0, "new_bonds_angstrom": {"O131–Hf262": 1.98, "O146–Hf262": 1.99, "O212–Hf262": 1.97, "O230–Hf262": 2.25, "O257–Hf262": 1.97}, "broken_bonds_angstrom": {"Zr3–O93": 2.92, "Hf9–O230": 3.74}}]}}], "to_add_to_HSE06's_formation_energies_eV": {"with Si from amorphous SiO₂ that is in equilibrium with the element O": -8.58}, "charges_tried_and_not_held": {"HSE06": {"+5": "the charge or a change of bonds went elsewhere in the stack", "−1": "an electron lay in the stack's own empty states, wholly or in part"}, "r²SCAN": {"+4": "the charge or a change of bonds went elsewhere in the stack", "−1": "an electron lay in the stack's own empty states, wholly or in part"}}, "agreement_of_the_functionals": {"formation_energies_of_one_sign": "5 of 5"}, "run_times": ["r²SCAN relaxation in our DFT code, 42 runs (261 atoms): 148 to 3,074 s each on 16 vCPUs (AMD EPYC, AMD EPYC 9755, Intel Xeon, Intel Xeon 6975P-C).", "search of the defect's forms with the learned potential PET-MAD, 2 runs (261 atoms): 276 to 344 s each on 16 vCPUs (AMD EPYC).", "r²SCAN single point with a search for lower states in our DFT code, 5 runs (261 atoms): 239 to 658 s each on 16 vCPUs (AMD EPYC, Intel Xeon).", "r²SCAN rough single points on the proposed forms in our DFT code, 4 runs (261 atoms): 152 to 288 s each on 16 vCPUs (AMD EPYC 9755, Intel Xeon).", "relaxations with a learned potential, and not DFT, 8 runs (261 atoms): 8 to 18 s each on one shared H100.", "r²SCAN relaxation in our DFT code, 3 runs (261 atoms): 13 to 23 s each on one H100.", "r²SCAN single point with a search for lower states in our DFT code, 2 runs (261 atoms): 17 to 19 s each on one H100.", "HSE06 relaxation in our DFT code (261 atoms): 552 s on 16 vCPUs (AMD EPYC).", "HSE06 single point with a search for lower states in our DFT code (261 atoms): 51 s on one H200.", "HSE06 relaxation in our DFT code, 16 runs (261 to 522 atoms): 23 to 161 s each on one H100.", "HSE06 single point with a search for lower states in our DFT code, 11 runs (261 atoms): 54 to 239 s each on one H100.", "HISS single point with a search for lower states in our DFT code, 6 runs (261 atoms): 73 to 131 s each on one H100.", "TASK single point with a search for lower states in our DFT code, 5 runs (261 atoms): 17 to 34 s each on one H100.", "TASK single point with a search for lower states in our DFT code (261 atoms): 261 s on 16 vCPUs (AMD EPYC).", "HSE06 relaxation in our DFT code (522 atoms): 51 s on one H200."]}